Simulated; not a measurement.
{"formula": "Ba2Ca2SbAsO", "space_group": "I4mm", "property": "Raman spectrum", "method": {"name": "harmonic modes at Γ, from force constants by displacements in r²SCAN+rVV10, and Born charges and Raman tensors by perturbation theory in r²SCAN, with Placzek's formula for a powder's areas at 532 nm and 300 K, off resonance", "program": "The DFT code, with our own scripts for the modes, their symmetries and their areas", "known_error": "In our tests on 40 insulators, half of 110 measured Raman lines were met within 1.4%, and nine in ten within 7%; the line of largest area was the one that is measured strongest in 8 of 10 crystals (whose spectra we took from memory), and no efficiency was set against a measured one."}, "notes": ["Strongest means of largest area. Widths aren't calculated, and a narrow line may stand taller.", "Only a few kinds of bond are examined in naming a mode's motion, so it may also stretch others.", "Stability away from Γ wasn't calculated.", "The values leave out spin–orbit coupling.", "The remaining notes are on the crystal's structure and ground state.", "Without spin–orbit coupling, a narrow gap in r²SCAN+rVV10 of a compound of Sb, Te, Hg or Tl can be too wide as well as too narrow.", "With spin–orbit coupling a gap in r²SCAN+rVV10 is usually too narrow, so it needn't be nearer the real one than the gap without."], "caution": "Some of these results are doubtful; see the notes after them.", "structure": {"cell": {"a": 4.783, "c": 17.33}, "sites": [["Ba", "2a", 0, 0, 0], ["Ba", "2a", 0, 0, 0.3365], ["Ca", "4b", 0, 0.5, 0.1602], ["Sb", "2a", 0, 0, 0.7908], ["As", "2a", 0, 0, 0.5398], ["O", "2a", 0, 0, 0.1581]], "relaxed_in": "r²SCAN+rVV10", "starting_structure": "a calculated one from the Open Quantum Materials Database"}, "values": {"lines_allowed_by_symmetry": 12, "strongest_line_cm-1": 116, "strongest_line_percent_of_area": 51, "strongest_line_efficiency_1e-9_per_cm_per_sr": 1300, "total_efficiency_1e-9_per_cm_per_sr": 2600, "lines": [{"frequency_cm-1": 64, "symmetry": "E", "area_percent_of_strongest": 4, "kinetic_energy_and_motion": "Ba 70%, Sb 22%"}, {"frequency_cm-1": 76, "symmetry": "A1", "area_percent_of_strongest": 10, "kinetic_energy_and_motion": "Ba 76%"}, {"frequency_cm-1": 94, "symmetry": "E", "area_percent_of_strongest": 13, "kinetic_energy_and_motion": "Ba 41%, As 38%, Ca 18%"}, {"frequency_cm-1": 106, "symmetry": "A1", "area_percent_of_strongest": 33, "kinetic_energy_and_motion": "Ba 57%, Sb 42%"}, {"frequency_cm-1": 116, "symmetry": "E", "area_percent_of_strongest": 100, "kinetic_energy_and_motion": "Ba 38%, Sb 38%, As 21%"}, {"frequency_cm-1": 134, "symmetry": "E", "area_percent_of_strongest": 1, "kinetic_energy_and_motion": "Ca 59%, As 19%, Sb 18%"}, {"frequency_cm-1": 134, "symmetry": "A1", "area_percent_of_strongest": 9, "kinetic_energy_and_motion": "As 71%, Sb 19%"}, {"frequency_cm-1": 152, "symmetry": "B1", "area_percent_of_strongest": "<1", "kinetic_energy_and_motion": "Ca 100%"}, {"frequency_cm-1": 168, "symmetry": "A1", "area_percent_of_strongest": "<1", "kinetic_energy_and_motion": "Ca 49%, O 29%"}, {"frequency_cm-1": 233, "symmetry": "E", "area_percent_of_strongest": "<1", "kinetic_energy_and_motion": "Ca 99%"}, {"frequency_cm-1": 288, "symmetry": "E", "area_percent_of_strongest": 7, "kinetic_energy_and_motion": "O 93%; stretches Ca–O"}, {"frequency_cm-1": 302, "symmetry": "A1", "area_percent_of_strongest": 19, "kinetic_energy_and_motion": "O 63%, Ca 35%"}], "optical_modes_by_where_symmetry_allows_them": {"Raman": "B1", "Raman and infrared": "5A1 + 6E"}, "mean_electronic_permittivity": 7.78}, "ground_state": {"method": "r²SCAN+rVV10", "program": "dft", "energy_above_hull_meV_per_atom": 8, "magnetic_order": "none"}, "notes_on_the_results": {"notes": ["For the three strongest lines, the sites with at least 15% of the kinetic energy are: Sb (38%), Ba2 (34%) and As (21%) in the E line at 116 cm⁻¹; Ba1 (56%) and Sb (42%) in the A1 line at 106 cm⁻¹; O (63%) and Ca (35%) in the A1 line at 302 cm⁻¹. An element's sites are numbered in the structure's order.", "With a least direct gap of only 0.70 eV in r²SCAN+rVV10, the Raman strengths are rough, and in our test a gap of 1.2 eV gave ZnO the wrong strongest line. They grow fast as a gap narrows, so any error in the gap shows in them, and a laser of 2.33 eV that is near the real gap, or above it, gives other strengths, by resonance.", "Polar modes are given at their transverse frequencies, with only the Raman area that is scattered within about 15 cm⁻¹ of those. Their longitudinal and oblique waves scatter at other frequencies, up to 343 cm⁻¹, and are left out of the lines, the total and the shares."]}, "run_times": {"this_property": ["r²SCAN+rVV10 finite-difference Γ-point phonons with their ground state (7 atoms, 243 k-points): 62 s on 16 vCPUs (AMD EPYC).", "r²SCAN DFPT permittivity and Born charges with their ground state (7 atoms, 243 k-points, further k-points of its own for the field's response): 41 s on 16 vCPUs (AMD EPYC).", "r²SCAN DFPT Raman tensors and χ⁽²⁾ with their ground state (7 atoms, 5×5×5 k-mesh, 9×9×9 k-mesh for the density and further k-points of its own for the field's response): 2.9 min on 16 vCPUs (AMD EPYC).", "Together these used 73 vCPU-minutes."]}}